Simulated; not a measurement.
{"formula": "CaCu2GaAl", "space_group": "Imm2", "property": "relaxed structure and formation energy", "method": {"name": "r²SCAN", "program": "dft", "known_error": "On alloys and other crystals with few anions or none in our tests, it missed measured formation enthalpies by 0.05 eV per atom and volumes by 1.5% on average. Its competing phases and elements may have used any of our builds. Put on one zero, their energies agreed within 0.13 meV per atom in nine of ten, but about one magnetic run in fifty ended in another state."}, "notes": ["A learned potential took the relaxation's first steps, and DFT finished it. No distortion of lower symmetry was looked for, except any that an order of spins or orbitals brings, so the crystal may be unstable against one.", "The hull is built from a list of measured and predicted phases of these elements, in the same method. Most of those were relaxed by a learned potential and then loosely by DFT, which in a few left the potential's cell as it was.", "In our tests the cohesive energies of 22 transition metals missed by 0.4 eV per atom on average, and a compound carries its elements' errors in proportion.", "The states at the Fermi level are averaged over about 0.1 eV.", "A label such as Cu1 counts that element's sites, in the structure's order.", "The formation energy is relative to fcc Ca, fcc Cu, α-Ga and fcc Al.", "Our list of phases has no other structure of this formula, so none was compared."], "values": {"formation_energy_eV_per_atom": -0.281, "energy_above_hull_meV_per_atom": 98, "cohesive_energy_eV_per_atom": 3.54, "band_gap_eV": 0.0, "states_at_fermi_level_per_eV_per_atom": 0.45, "unenhanced_sommerfeld_coefficient_mJ_per_K2_per_mol_of_atoms": 1.05, "density_g_per_cm3": 5.01, "volume_Å3_per_atom": 17.48, "magnetic_order": "none", "dimensions_of_bonding": 3, "is_polar": true, "nearest_neighbours_Å": {"Cu–Al": 2.44, "Cu–Ga": 2.44, "Ca–Cu": 3.05}, "neighbours": {"Ca": "8 Cu (4 at 3.05, 2 at 3.27 and 2 at 3.53 Å), 4 Ga at 3.09 Å and 4 Al (2 at 3.37 and 2 at 3.44 Å)", "Cu1": "1 Ga at 2.44 Å, 2 Al at 2.44 Å, 2 Cu at 2.54 Å and 4 Ca at 3.05 Å", "Cu2": "2 Ga at 2.50 Å, 2 Cu at 2.54 Å, 4 Al at 2.82 Å and 4 Ca (2 at 3.27 and 2 at 3.53 Å)", "Ga": "3 Cu (1 at 2.44 and 2 at 2.50 Å), 2 Al at 2.59 Å and 4 Ca at 3.09 Å", "Al": "6 Cu (2 at 2.44 and 4 at 2.82 Å), 2 Ga at 2.59 Å and 4 Ca (2 at 3.37 and 2 at 3.44 Å)"}, "shortest_distances_of_other_pairs_Å": {"Ca–Ca": 3.85, "Ga–Ga": 3.85, "Al–Al": 3.85}, "lowest_mixture_of_other_formulas": [{"formula": "CaCu6Al5", "space_group": "Fddd", "share_of_atoms": 0.48, "formation_energy_eV_per_atom": -0.342, "structure_is_by_analogy": true}, {"formula": "Ca2CuGa3", "space_group": "Cm", "share_of_atoms": 0.32, "formation_energy_eV_per_atom": -0.496, "structure_is_from": "Alexandria"}, {"formula": "CaCuGa", "space_group": "Imm2", "share_of_atoms": 0.12, "formation_energy_eV_per_atom": -0.389, "structure_is_by_analogy": true}, {"formula": "CaCu5", "space_group": "P6/mmm", "share_of_atoms": 0.08, "formation_energy_eV_per_atom": -0.115, "structure_is_from": "the Materials Project"}], "energy_above_that_mixture_meV_per_atom": 98}, "structure": {"cell": {"a": 3.845, "b": 4.12, "c": 11.037}, "sites": [["Ca", "2a", 0, 0, 0], ["Cu", "2a", 0, 0, 0.3946], ["Cu", "2b", 0, 0.5, 0.26], ["Ga", "2a", 0, 0, 0.6158], ["Al", "2b", 0, 0.5, 0.7583]], "relaxed_in": "r²SCAN", "before_relaxation": {"source": "a calculated one from the Alexandria database", "space_group": "Imm2", "cell": {"a": 3.979, "b": 4.15, "c": 10.938}, "sites": [["Ca", "2a", 0, 0, 0], ["Cu", "2a", 0, 0, 0.391], ["Cu", "2b", 0, 0.5, 0.2561], ["Ga", "2a", 0, 0, 0.6147], ["Al", "2b", 0, 0.5, 0.7588]]}}, "notes_on_the_results": {"notes": ["No lower state came from starting with parallel spins."]}, "run_times": {"relaxation_and_ground_state": ["The learned potential PET-MAD, first guess at the structure, which DFT may not use (5 atoms): 14 s on 4 vCPUs (Intel Xeon).", "r²SCAN single point, 5 runs (5 atoms): from 8 s (392 k-points, light settings) to 19 s (1,125 k-points) on 4 vCPUs (Intel Xeon), summing to 70 s.", "r²SCAN relaxation (5 atoms, 480 k-points, 14 steps): 69 s on 4 vCPUs (Intel Xeon).", "r²SCAN relaxation (5 atoms, 1,125 k-points, 4 steps): 15 s on 16 vCPUs (Intel Xeon).", "r²SCAN single point with band energies (5 atoms, 480 k-points, bands at 408 k-points): 27 s on 4 vCPUs (Intel Xeon).", "Together these used 16 vCPU-minutes."]}}